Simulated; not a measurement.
{"formula": "Rb2LiDyBr6", "space_group": "Fm-3m", "property": "relaxed structure and formation energy", "method": {"name": "r²SCAN+rVV10", "program": "our DFT code", "known_error": "On compounds with a large volume per atom in our tests, it missed measured formation enthalpies by 0.06 eV per atom and volumes by 1.7% on average. Its competing phases and elements may have used any of our builds. Put on one zero, their energies agreed within 0.13 meV per atom in nine of ten, but about one magnetic run in fifty ended in another state."}, "notes": ["The hull is built from a list of measured and predicted phases of these elements, in the same method. Most of those were relaxed by a learned potential and then loosely by DFT, which in a few left the potential's cell as it was.", "Our list of phases has no other structure of this formula, so none was compared.", "Dy is calculated as trivalent, with its 4f electrons held in the core, so their moment and levels are left out. Its PAW file is pslibrary's, regenerated with an added f projector that was set by agreement with VASP.", "Holding 4f in the core leaves false steps in formation energy from one lanthanide to the next. The energy above the hull mostly cancels these steps. A frozen 4f shell overstates the lanthanides' contraction. In our r²SCAN tests against measured cells, insulators' volumes were typically 2% too large with Pr or Nd and 1 to 2% too small with Dy to Tm, against 0.5% too large with Y, La or Lu.", "The gap in r²SCAN+rVV10 is usually too narrow, but the 4f levels that are left out, above all Pr's and Tb's, can really lie inside a wide gap, and make the real one narrower still."], "caution": "Some of these results are doubtful; see the notes after them.", "values": {"formation_energy_eV_per_atom": -2.034, "energy_above_hull_meV_per_atom": 11, "band_gap_eV": 4.65, "gap_is_direct": true, "least_direct_gap_eV": 4.65, "density_g_per_cm3": 4.27, "volume_Å3_per_atom": 31.92, "magnetic_order_without_4f_moments": "none", "dimensions_of_bonding": 3, "is_polar": false, "nearest_neighbours_Å": {"Li–Br": 2.67, "Dy–Br": 2.76, "Rb–Br": 3.84}, "neighbours": {"Rb": "12 Br at 3.84 Å [RbBr₁₂ cuboctahedron]", "Li": "6 Br at 2.67 Å [LiBr₆ octahedron]", "Dy": "6 Br at 2.76 Å [DyBr₆ octahedron]", "Br": "1 Li at 2.67 Å, 1 Dy at 2.76 Å and 4 Rb at 3.84 Å"}, "lowest_mixture_of_other_formulas": [{"formula": "Rb2DyBr5", "space_group": "Pnma", "share_of_atoms": 0.8, "formation_energy_eV_per_atom": -2.123, "structure_is_by_analogy": true}, {"formula": "LiBr", "space_group": "Fm-3m", "share_of_atoms": 0.2, "formation_energy_eV_per_atom": -1.736, "structure_is_from": "the Materials Project"}], "energy_above_that_mixture_meV_per_atom": 11}, "measured": ["Measured at an unlisted temperature, in space group I4/mmm: a = 7.699 Å and c = 11.032 Å (Bohnsack and Meyer, Zeitschrift für Kristallographie - New Crystal Structures 212, 2, 1997; COD 8103979). The relaxed volume is 2.4% smaller. The relaxed crystal is more symmetric than the measured one: its cell's shape differs by strains of up to 0.9%, and its atoms are displaced by up to 0.04 Å.", "Measured on Rb2LiDyBr6 (I4/mmm): volume 32.70 Å³/atom (diffraction)."], "structure": {"cell": {"a": 10.848}, "sites": [["Rb", "8c", 0.25, 0.25, 0.25], ["Li", "4a", 0, 0, 0], ["Dy", "4b", 0.5, 0.5, 0.5], ["Br", "24e", 0.246, 0, 0]], "relaxed_in": "r²SCAN+rVV10", "before_relaxation": {"source": "a measured one from the Crystallography Open Database", "space_group": "I4/mmm", "cell": {"a": 7.699, "c": 11.032}, "sites": [["Rb", "4d", 0, 0.5, 0.25], ["Li", "2a", 0, 0, 0], ["Dy", "2b", 0, 0, 0.5], ["Br", "4e", 0, 0, 0.2499], ["Br", "8h", 0.2493, 0.2493, 0]]}}, "notes_on_the_results": {"notes": ["A learned potential took the relaxation's first steps, and DFT finished it. Its relaxation looked for no distortion of lower symmetry, except any that an order of spins or orbitals brings. A separate calculation of its harmonic phonons, in the same method, gave an imaginary mode. That may mean that the crystal would distort at 0 K. These values are for the structure as given.", "The crystal's relaxation began in space group I4/mmm with 10 atoms in the primitive cell, and ended within 0.03 Å of the higher symmetry of space group Fm-3m.", "Through its 6 Br, Li shares corners with 6 Dy. Through its 6 Br, Dy shares corners with 6 Li. That count leaves out Rb.", "The formation energy is relative to bcc Rb, bcc Li, hcp Dy (taken without spin, though weak 5d moments would lower that metal by about 20 meV per atom in r²SCAN with 4f frozen) and solid Br₂.", "The relaxed crystal is itself among the listed phases, one from the Materials Project, and the Materials Project or the COD lists a sample in its space group.", "No moments survive from a start with parallel spins.", "The band gap is direct, at Γ."]}, "run_times": {"relaxation_and_ground_state": ["Our DFT code, r²SCAN+rVV10 single point, 2 runs (10 atoms): 8 s (5×5×5 k-mesh) and 14 s (3×3×3 k-mesh, spin-polarised) on 4 vCPUs (AMD EPYC).", "Our DFT code, r²SCAN+rVV10 relaxation (10 atoms, 3×3×3 k-mesh, 6 steps): 17 s on 4 vCPUs (AMD EPYC).", "Our DFT code, r²SCAN+rVV10 single point with band energies, 2 runs (10 atoms, 3×3×3 k-mesh): 6 s (bands at 2 k-points) and 8 s (bands at 20 k-points) on 4 vCPUs (AMD EPYC).", "Together these used 3.5 vCPU-minutes."]}}